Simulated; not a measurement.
{"material": "amorphous ZrO₂", "defect": "Ga in place of Zr", "method": "These results are calculated by density functional theory, in the hybrid HSE06 unless a key names another functional. The film is modelled by 6 periodic cells, with no surface, which were chosen from 12 for a low energy and a wide gap. First the learned potential PET-MAD-S 1.6 quenched them from the melt at about 70 K/ps, with springs to keep hot anions from pairing. r²SCAN then aged each by keeping whichever of over 100 local disturbances lowered it, and r²SCAN+rVV10 relaxed it to zero stress. Plain r²SCAN then relaxed its atoms once more. Each site is a random Zr atom of a cell. The film only relaxes about the defect, and isn't melted or annealed with it, so an impurity that was there during growth may be bonded otherwise. Our plane-wave PAW DFT code relaxed each charge at fixed volume and spin, first in r²SCAN (500 eV) from distorted starts and from the neighbouring charges' structures, and then in HSE06 (450 eV) from the best of those, at Γ. Spin–orbit coupling and zero-point motion are left out. Charged cells have Kumagai and Oba's correction, and vertical levels that of Gake et al., both in our own code, with the film's dielectric constants from perturbation theory in r²SCAN, at Γ in one to three of its cells.", "known_error": "In our tests, mostly on vacancies, H and main-group guests in oxides and nitrides, a site's thermodynamic level in HSE06 moved by 0.05 eV in VASP at the same structures (root mean square), by 0.2 in a cell four times as large, and by 0.2 with 60% more starts, which moved a mean of six sites by 0.1. Most hardly moved, and a few by 1 eV or more. Those starts moved HSE06's vertical levels by 0.4 eV, and formation energies in both HSE06 and r²SCAN by 0.2, apart from two sites in Si₃N₄. Where we compared them, HSE06's gaps of such cells lay from about 1.5 eV under measured ones (SiO₂ and AlN) to about 1 over (Nb₂O₅), so whether a level near an edge is in a real film's gap isn't settled.", "check_against_measurements": "In HSE06, eleven vertical levels in amorphous oxides were 0.9 eV from measured absorption, photoemission and detrapping energies (root mean square), which misses our bar of 0.6, though an absorption also has the attraction that these leave out. The error in a change was 1.2 eV, against 2.1 for predicting none. HSE06's thermodynamic levels in two silicate glasses failed against redox potentials in melts: under 80% of pairs were in order, and changes were worse than predicting none. A melt compensates each charge and these cells don't, and the errors follow the defect's charge, by about 1 eV for each unit.", "definitions": "A level is the Fermi level at which two relaxed charges are equal in energy, whatever barrier lies between them. A vertical level keeps the atoms of its first charge, and has no attraction between electron and hole. Each method's edges are its own highest filled and lowest empty levels of the same cell with nothing added. They can be tail states, and they and the film's own traps can lie on the miscoordinated atoms that a fast quench leaves. U is the level at which a charge gains an electron less that at which it loses one. It is given only at sites where every carrier is on or beside the defect, and the spin on the Ga changes in both steps with no bond between anions made or broken, so its mean needn't be the difference of the mean levels. A carrier counts as spread if under about half of it lies in a sphere of 15 atoms' volume. So small a cell can't hold a shallow, hydrogen-like state. A state with no unpaired electron is spin-restricted. Each method has its own state of each charge, which is the lowest that it found, except that one with a spread carrier has to be 0.7 eV lower to count, and one with a carrier trapped elsewhere 0.5 eV. Charges that weren't tried can be lower, as the film itself can trap further carriers. A bond is any contact within 0.45 Å of the covalent radii's sum that no third atom bridges at over 80°. Formation energies have the Fermi level at the method's own valence edge, and exchange atoms with α-Ga and ω-Zr. They leave out what the glass itself gained, where undoing the defect shows a gain. If the Ga held all the change, its formal valence would be the charge plus 4. An atom's spin or share is that in its Voronoi cell.", "charges_tried": ["0", "−1", "−2", "−3"], "site": "4 of 6", "place_angstrom": [5.41, 8.26, 4.19], "bonds_of_the_Zr_that_was_there_in_r2scan": "O at 2.09, O at 2.19, O at 2.21, O at 2.23, O at 2.25, O at 2.25, O at 2.30, O at 2.34, O at 2.35 Å", "the_host_cells_atoms_by_number_of_bonds_in_r2scan": {"O": {"2": 1, "3": 39, "4": 31, "5": 1}, "Zr": {"5": 1, "6": 10, "7": 18, "8": 6, "9": 1}}, "structure_before_relaxing_made_from_the_r2scan_host": {"lattice_angstrom": [[11.041, -0.107, 0.122], [-0.105, 10.782, 0.028], [0.122, 0.026, 10.953]], "positions_angstrom": {"O1": [5.51, 8.08, 8.32], "O2": [8.86, 9.59, 6.84], "O3": [7.61, 2.28, 3.08], "O4": [1.16, 2.98, 8.62], "O5": [11.15, 0.5, 3.02], "O6": [10.38, 8.75, 3.16], "O7": [1.52, 3.02, 2.98], "O8": [6.47, 6.99, 5.69], "O9": [3.62, 4.67, 4.07], "O10": [1.68, 5.75, 6.64], "O11": [10.13, 2.62, 3.97], "O12": [0.01, 10.02, 5.31], "O13": [8.97, 2.96, 6.81], "O14": [3.44, 6.19, 1.74], "O15": [5.95, 10.81, 1.0], "O16": [10.96, 1.45, 0.61], "O17": [1.36, 7.7, 2.43], "O18": [6.65, 10.37, 7.87], "O19": [3.98, 9.47, 10.57], "O20": [6.3, 4.5, 7.44], "O21": [0.98, 7.93, 10.6], "O22": [0.72, 5.46, 1.34], "O23": [4.55, 5.43, 10.55], "O24": [4.47, 9.23, 6.11], "O25": [5.47, 8.26, 1.84], "O26": [9.02, 11.32, 9.09], "O27": [6.74, 1.75, 6.03], "O28": [7.2, 5.17, 1.77], "O29": [3.93, 6.95, 5.13], "O30": [5.68, 6.32, 3.46], "O31": [2.52, 0.99, 10.52], "O32": [7.64, -1.32, 10.39], "O33": [5.76, 2.84, 0.75], "O34": [9.82, 8.29, 8.94], "O35": [1.56, 7.88, 5.03], "O36": [2.75, 9.08, 8.3], "O37": [1.91, 10.08, 1.52], "O38": [4.08, 3.5, 6.29], "O39": [7.22, 4.72, 9.86], "O40": [0.88, 5.55, 4.19], "O41": [8.94, 8.22, 0.98], "O42": [7.56, 8.13, 3.37], "O43": [6.88, 9.59, 5.28], "O44": [6.84, 4.45, 4.73], "O45": [9.06, 0.79, 5.12], "O46": [0.67, 7.89, 7.31], "O47": [8.34, 10.53, 2.71], "O48": [5.5, -0.41, 3.36], "O49": [9.83, 6.15, 10.54], "O50": [5.21, 0.97, 9.47], "O51": [3.99, 3.34, 8.91], "O52": [4.86, 1.91, 4.15], "O53": [9.47, 3.35, 9.7], "O54": [9.57, 6.08, 2.7], "O55": [1.84, 5.56, 9.3], "O56": [7.26, 2.23, 8.6], "O57": [9.19, 7.46, 5.36], "O58": [6.47, 7.07, 10.67], "O59": [8.13, 1.59, 0.54], "O60": [2.18, 0.72, 4.27], "O61": [10.13, 5.5, 7.65], "O62": [3.83, 1.21, 1.72], "O63": [4.37, 0.84, 7.04], "O64": [9.39, 4.86, 4.84], "O65": [3.43, 8.74, 3.34], "O66": [2.5, 3.34, 0.59], "O67": [1.54, 2.87, 5.88], "O68": [10.7, 0.94, 7.19], "O69": [9.55, 3.51, 1.63], "O70": [7.68, 6.7, 8.24], "O71": [0.52, 10.59, 9.18], "O72": [4.08, 5.98, 7.49], "Zr73": [10.72, 9.62, 7.65], "Zr74": [2.8, 7.58, 6.77], "Zr75": [7.3, 9.25, 1.59], "Zr76": [3.0, 2.78, 4.47], "Zr77": [8.45, 4.33, 8.25], "Zr78": [0.15, 6.69, 9.0], "Zr79": [5.44, 2.51, 7.7], "Zr80": [7.26, 0.61, 10.04], "Zr81": [8.38, 7.53, 10.12], "Zr82": [1.66, 1.44, 1.62], "Zr83": [7.89, 3.7, 0.48], "Zr84": [10.78, 4.38, 3.03], "Zr85": [10.85, 1.71, 9.5], "Zr86": [5.32, 11.05, 5.41], "Zr87": [4.04, 9.83, 1.67], "Zr88": [5.87, 1.57, 2.38], "Zr89": [5.1, 5.24, 5.52], "Zr90": [10.85, 6.29, 5.84], "Zr91": [1.23, 9.45, 3.61], "Zr92": [1.96, 9.71, 10.28], "Zr93": [7.88, 6.15, 3.91], "Zr94": [2.4, 4.1, 7.58], "Zr95": [9.0, 9.47, 4.52], "Zr96": [2.4, 5.25, 0.23], "Zr97": [5.48, 6.19, 1.32], "Zr98": [2.59, 6.54, 3.58], "Zr99": [8.26, 3.01, 4.91], "Zr100": [0.26, 1.38, 5.06], "Zr101": [9.49, 1.45, 2.2], "Zr102": [7.15, 8.35, 7.05], "Zr103": [4.1, 2.28, 10.67], "Zr104": [10.69, 7.28, 1.55], "Zr105": [8.44, 0.9, 7.16], "Zr106": [4.62, 9.93, 8.41], "Zr107": [5.67, 6.0, 8.92], "Ga108": [5.41, 8.26, 4.19]}}, "gap_in_hse06_ev": 4.98, "gap_in_r2scan_ev": 3.82, "levels": [{"charges": "0/−1", "above_valence_edge_in_hse06_ev": 0.7, "below_conduction_edge_in_hse06_ev": 4.28, "above_valence_edge_in_r2scan_ev": -0.06, "notes_on_hse06": ["Here the spin changes on the atoms beside the Ga, and hardly on the Ga itself."]}, {"charges": "−1/−2", "above_valence_edge_in_hse06_ev": 4.82, "below_conduction_edge_in_hse06_ev": 0.16, "above_valence_edge_in_r2scan_ev": 3.89}, {"charges": "−2/−3", "above_valence_edge_in_hse06_ev": 3.7, "below_conduction_edge_in_hse06_ev": 1.28, "above_valence_edge_in_r2scan_ev": 2.96}, {"charges": "−1/−3", "above_valence_edge_in_hse06_ev": 4.26, "below_conduction_edge_in_hse06_ev": 0.72, "above_valence_edge_in_r2scan_ev": 3.42}], "vertical_levels": [{"from_charge": "0", "to_charge": "−1", "above_valence_edge_in_hse06_ev": 2.48, "below_conduction_edge_in_hse06_ev": 2.5}, {"from_charge": "−2", "to_charge": "−1", "above_valence_edge_in_hse06_ev": 2.77, "below_conduction_edge_in_hse06_ev": 2.2}, {"from_charge": "−2", "to_charge": "−3", "above_valence_edge_in_hse06_ev": 5.03, "below_conduction_edge_in_hse06_ev": -0.05, "notes_on_hse06": ["Here it lies within the conduction band."]}, {"from_charge": "−3", "to_charge": "−2", "above_valence_edge_in_hse06_ev": 2.61, "below_conduction_edge_in_hse06_ev": 2.37}], "u_by_charge_in_hse06_ev": {"−2": -1.12}, "states_in_hse06": [{"charge": "0", "unpaired_electrons": 1, "carriers": "on or beside the defect", "lowest_of_the_charges_tried_at_fermi_levels": "below 0.70 eV", "formation_energy_in_r2scan_ev": 7.73, "bonds_of_the_added_Ga": "O at 1.87, O at 1.99, O at 2.00, O at 2.05, O at 2.16, O at 2.19 Å", "atoms_with_most_spin": [{"atom": "O30", "spin": 0.7, "from_the_added_atom_angstrom": 2.2, "bonds": "Ga at 2.19, Zr at 2.20, Zr at 2.22, Zr at 2.62 Å"}, {"atom": "O44", "spin": 0.15, "from_the_added_atom_angstrom": 3.8, "bonds": "Zr at 2.06, Zr at 2.14, Zr at 2.15 Å"}, {"atom": "O25", "spin": 0.14, "from_the_added_atom_angstrom": 2.2, "bonds": "Zr at 2.15, Ga at 2.16, Zr at 2.24, Zr at 2.26 Å"}], "other_minima": [{"uncorrected_energy_over_this_in_hse06_ev": -0.14, "unpaired_electrons": 1, "carriers": "some trapped elsewhere in the film"}, {"uncorrected_energy_over_this_in_hse06_ev": 0.06, "unpaired_electrons": 1}], "unpaired_electrons_tried_in_either_method": [1], "starts": {"HSE06": 4, "r²SCAN": 14}, "largest_force_ev_per_angstrom": 0.04, "relaxed_positions_of_atoms_that_moved_over_0.15_angstrom": {"O1": [5.64, 8.03, 8.25], "O2": [8.7, 9.75, 6.51], "O8": [6.68, 6.95, 5.81], "O9": [3.74, 4.86, 4.16], "O10": [1.63, 5.72, 6.83], "O14": [3.45, 6.02, 1.86], "O15": [5.89, 10.62, 1.03], "O18": [6.82, 10.28, 8.05], "O19": [3.71, 8.81, 11.17], "O21": [0.75, 8.02, 10.6], "O24": [3.32, 9.46, 6.33], "O25": [5.47, 8.15, 2.32], "O27": [6.82, 1.93, 5.92], "O28": [6.62, 4.61, 1.53], "O29": [4.12, 7.16, 5.1], "O30": [6.1, 6.29, 3.4], "O31": [2.5, 0.77, 10.51], "O32": [7.79, -1.31, 10.62], "O33": [5.87, 2.31, 0.35], "O34": [9.25, 8.4, 8.58], "O35": [1.49, 7.75, 5.11], "O36": [3.03, 8.79, 8.65], "O37": [1.84, 10.16, 1.68], "O39": [7.14, 4.6, 9.8], "O40": [1.0, 5.44, 4.17], "O41": [8.77, 7.99, 1.2], "O42": [7.59, 8.4, 3.81], "O43": [5.78, 9.47, 5.81], "O44": [6.92, 4.61, 4.7], "O46": [0.67, 7.99, 7.55], "O48": [5.63, -0.24, 3.38], "O50": [5.01, 0.44, 9.44], "O51": [4.0, 3.13, 8.8], "O52": [4.62, 2.02, 4.01], "O55": [1.8, 5.42, 9.42], "O56": [7.08, 2.09, 8.58], "O57": [9.39, 7.48, 5.5], "O59": [8.25, 1.44, 0.48], "O60": [2.28, 0.79, 4.52], "O63": [4.5, 0.88, 6.79], "O64": [9.51, 4.9, 4.94], "O65": [3.32, 9.24, 3.67], "O66": [2.6, 3.17, 0.49], "O70": [7.67, 6.54, 8.37], "Zr73": [10.56, 9.67, 7.66], "Zr75": [7.25, 9.22, 1.78], "Zr76": [2.93, 3.04, 4.44], "Zr79": [5.49, 2.54, 7.39], "Zr80": [7.12, 0.48, 10.04], "Zr83": [7.78, 3.48, 0.35], "Zr86": [4.17, 10.8, 4.96], "Zr89": [5.14, 5.36, 5.65], "Zr90": [10.98, 6.19, 5.88], "Zr92": [2.07, 9.54, 10.27], "Zr93": [8.14, 6.32, 4.29], "Zr95": [9.18, 9.64, 4.46], "Zr96": [2.45, 5.09, 0.32], "Zr102": [7.41, 8.29, 7.23], "Zr103": [4.12, 1.98, 10.47], "Zr106": [4.74, 9.88, 7.88], "Ga108": [5.72, 8.16, 4.47]}}, {"charge": "−1", "unpaired_electrons": 0, "lowest_of_the_charges_tried_at_fermi_levels": "above 0.70 eV and below 4.26 eV", "formation_energy_in_r2scan_ev": 7.67, "correction_included_in_hse06_ev": 0.18, "bonds_of_the_added_Ga": "O at 1.85, O at 1.85, O at 2.04, O at 2.05, O at 2.07 Å", "unpaired_electrons_tried_in_either_method": [0], "starts": {"HSE06": 2, "r²SCAN": 16}, "largest_force_ev_per_angstrom": 0.009, "relaxed_positions_of_atoms_that_moved_over_0.15_angstrom": {"O1": [5.27, 8.09, 8.12], "O2": [8.71, 9.58, 6.67], "O8": [6.65, 6.87, 5.77], "O18": [6.65, 10.3, 8.05], "O21": [0.83, 8.01, 10.69], "O24": [3.41, 9.43, 6.43], "O27": [6.83, 1.87, 6.01], "O28": [7.04, 5.03, 1.59], "O29": [4.05, 7.07, 5.18], "O30": [5.85, 6.38, 3.46], "O32": [7.73, -1.31, 10.54], "O33": [5.81, 2.71, 0.59], "O36": [2.7, 8.77, 8.66], "O41": [8.77, 8.05, 1.17], "O42": [7.55, 8.32, 3.65], "O43": [5.87, 9.38, 5.55], "O47": [8.49, 10.53, 2.69], "O48": [5.63, -0.24, 3.23], "O52": [4.68, 1.93, 4.1], "O57": [9.37, 7.45, 5.28], "O60": [2.31, 0.69, 4.52], "O63": [4.47, 0.8, 6.85], "O65": [3.42, 9.22, 3.59], "O70": [7.54, 6.87, 8.31], "Zr76": [2.96, 2.93, 4.48], "Zr79": [5.48, 2.42, 7.55], "Zr86": [4.25, 10.69, 4.98], "Zr93": [8.0, 6.22, 4.12], "Zr95": [9.16, 9.5, 4.46], "Zr106": [4.45, 9.95, 8.26], "Ga108": [5.66, 8.0, 4.35]}}, {"charge": "−2", "unpaired_electrons": 1, "carriers": "on or beside the defect", "formation_energy_in_r2scan_ev": 11.55, "correction_included_in_hse06_ev": 0.46, "bonds_of_the_added_Ga": "O at 1.91, O at 1.96, O at 2.05, O at 2.09, O at 2.28 Å", "atoms_with_most_spin": [{"atom": "Ga108", "spin": 0.39}, {"atom": "Zr86", "spin": 0.15, "from_the_added_atom_angstrom": 2.8, "bonds": "O at 2.07, O at 2.12, O at 2.14, O at 2.16, O at 2.18, O at 2.21 Å"}, {"atom": "O43", "spin": 0.13, "from_the_added_atom_angstrom": 2.1, "bonds": "Ga at 2.09, Zr at 2.12, Zr at 2.18, Zr at 2.64 Å"}], "other_minima": [{"uncorrected_energy_over_this_in_hse06_ev": -0.5, "unpaired_electrons": 1, "carriers": "some trapped elsewhere in the film"}], "unpaired_electrons_tried_in_either_method": [1], "starts": {"HSE06": 2, "r²SCAN": 16}, "largest_force_ev_per_angstrom": 0.027, "relaxed_positions_of_atoms_that_moved_over_0.15_angstrom": {"O1": [5.58, 8.01, 8.21], "O8": [6.58, 6.83, 5.73], "O17": [1.56, 7.81, 2.49], "O18": [6.76, 10.25, 8.12], "O21": [0.86, 8.02, 10.66], "O24": [3.97, 9.15, 6.38], "O32": [7.73, -1.31, 10.57], "O34": [9.68, 8.3, 8.88], "O36": [2.75, 8.87, 8.52], "O41": [8.9, 8.13, 1.12], "O43": [6.61, 9.51, 5.53], "O44": [6.76, 4.37, 4.61], "O47": [8.51, 10.5, 2.72], "O48": [5.87, -0.31, 3.12], "O52": [4.72, 1.74, 4.11], "O57": [9.25, 7.55, 5.53], "O60": [2.13, 0.77, 4.55], "O63": [4.54, 0.68, 6.87], "O65": [3.41, 9.55, 3.59], "Zr75": [7.26, 9.33, 1.71], "Zr79": [5.46, 2.37, 7.55], "Zr86": [4.73, 10.48, 4.99], "Zr93": [7.83, 6.02, 3.74], "Zr102": [7.31, 8.26, 7.08], "Zr104": [10.77, 7.36, 1.65], "Ga108": [5.76, 7.99, 4.37]}}, {"charge": "−3", "unpaired_electrons": 0, "carriers": "on or beside the defect", "lowest_of_the_charges_tried_at_fermi_levels": "above 4.26 eV", "formation_energy_in_r2scan_ev": 14.51, "correction_included_in_hse06_ev": 0.85, "bonds_of_the_added_Ga": "O at 1.90, O at 2.13, O at 2.20, O at 2.27, Zr at 2.63 Å", "unpaired_electrons_tried_in_either_method": [0, 2], "starts": {"HSE06": 1, "r²SCAN": 23}, "largest_force_ev_per_angstrom": 0.02, "relaxed_positions_of_atoms_that_moved_over_0.15_angstrom": {"O15": [5.9, 10.89, 0.84], "O17": [1.58, 7.83, 2.48], "O18": [6.68, 10.27, 8.12], "O22": [0.79, 5.54, 1.47], "O24": [4.09, 9.11, 6.41], "O28": [7.12, 5.08, 1.6], "O32": [7.75, -1.28, 10.55], "O33": [5.81, 2.79, 0.59], "O36": [2.63, 8.98, 8.45], "O41": [8.91, 8.15, 1.12], "O42": [7.65, 8.21, 3.46], "O43": [6.9, 9.86, 5.57], "O47": [8.52, 10.53, 2.71], "O48": [5.92, -0.26, 3.06], "O52": [4.73, 1.76, 4.08], "O60": [2.08, 0.8, 4.54], "O63": [4.51, 0.68, 6.87], "O65": [3.41, 9.66, 3.56], "Zr75": [7.26, 9.36, 1.71], "Zr79": [5.43, 2.37, 7.53], "Zr86": [4.9, 10.45, 4.99], "Zr91": [1.3, 9.59, 3.66], "Zr93": [7.94, 6.22, 4.07], "Zr104": [10.75, 7.36, 1.68], "Zr105": [8.26, 0.78, 7.05], "Ga108": [5.53, 8.01, 4.23]}}]}